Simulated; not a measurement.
{"material": "In(101) on BaF₂(111) (fluorite structure)", "family": "metal films on oxides and halides", "design": {"metal": "In(101)", "substrate": "BaF2(111)"}, "interface": "In(101) on BaF₂(111) (fluorite structure)", "metal_structure": "body-centred tetragonal", "model": "A clean film on a clean face, at 0 K. It is strained to a common cell with at least six of its atoms to a layer, and never to a smaller one or a multiple of that, even where the two lattices match, so it usually meets the face at many different sites. The work of adhesion is the work to part them, or twice the metal's surface energy if that is less. The contact angle follows from it by the Young–Dupré equation.", "method": "r²SCAN+rVV10 with PAW at 450 eV, in the DFT code. The learned potential PET-MAD searched for the face's reconstruction and the film's placing, and DFT relaxed the lowest that it found, with the ceramic's lower half held and the film's outer layers rigid. There is no dipole correction. Each material's crystal and surface energy, and an insulator's band edges, were calculated once beforehand, and aren't among this design's timed runs.", "check_against_measurements": {"summary": "The work of adhesion was compared with published wetting, mostly read at second hand (Harding 1970, Ogino 1973, Li 1992, Gladkikh 2015, and others). Nearly all is of liquid drops, whose works were divided by 0.78, the median ratio of the liquids' measured tensions to the calculated surface energies. On 46 pairs, changes were 0.73 J/m² off, against 0.84 for predicting none, but changes of substrate alone were no better than predicting none, and Fe, Co and Ni on silica came out about 1 J/m² too low. So the least change is supported only for a change of metal. A single contact angle, fitted to all pairs, does better, at 0.60. Pairs that reacted in the laboratory were left out, though some are allowed here, such as Ti on MgO. The angle was not scored, and the height and the barrier are unchecked. Three pairs that were found later, on Y₂O₃ and BaTiO₃, were missed by 0.4 to 0.6 J/m², and leave those figures nearly as they are. Only 16 of the listed crystals were compared, so the rest are unchecked, as are films of Sb, Bi and compounds.", "properties": {"work of adhesion": {"bar": "missed, with an error in a change of 0.73 J/m² where at most 0.45 was allowed, and 73% of signs right where 80% were needed", "least_change_taken_as_resolved": "0.8 J/m²"}}, "failed": {"a work of adhesion's change between two substrates": "an error in a change of 0.68 J/m², against a bar of 0.45 and 0.60 for predicting no change"}}, "work_of_adhesion_J_per_m2": 0.33, "work_to_part_J_per_m2": 0.33, "work_to_part_before_sides_relax_J_per_m2": 0.4, "work_to_part_by_PET_MAD_J_per_m2": 0.18, "contact_angle_degrees": 111, "metal_surface_energy_J_per_m2": 0.52, "ceramic_surface_energy_mean_of_both_faces_J_per_m2": 0.43, "first_layer_above_highest_ceramic_atom_angstrom": 2.77, "first_layer_to_nearest_ceramic_atom": {"In–F": {"least_angstrom": 2.61, "mean_angstrom": 3.27}, "In–Ba": {"least_angstrom": 3.91, "mean_angstrom": 4.08}}, "area_angstrom2": 65.8, "film_principal_strains": [0.0202, -0.0306], "angle_as_laid_between_film_shortest_in_plane_bond_and_face_shortest_repeat_degrees": 19.1, "k_mesh": [4, 4, 1], "electron_barrier_with_HSE06_edges_eV": 2.97, "ceramic_HSE06_gap_on_its_mesh_eV": 8.87, "barrier_range_over_the_middle_atoms_eV": 0.13, "barrier_definition": "The bulk's HSE06 conduction edge, lined up on the electrostatic potential at the slab's middle atoms, less the slab's r²SCAN+rVV10 Fermi level. The range is the span of those atoms' line-ups. That span is between single sites of a thin, relaxed slab, and isn't the mean's error. In 101 test designs the innermost atoms alone moved the mean by at most about 0.25 eV.", "bulk_HSE06_and_r2SCAN_edges_seconds_on_16_CPUs": 5, "structure_relaxed_by_PET_MAD": {"cell_angstrom": [[4.357, 7.546, 0.0], [-8.714, 0.0, 0.0], [0.0, 0.0, 30.809]], "elements": ["F", "F", "F", "F", "Ba", "Ba", "Ba", "Ba", "F", "F", "F", "F", "F", "F", "F", "F", "Ba", "Ba", "Ba", "Ba", "F", "F", "F", "F", "F", "F", "F", "F", "Ba", "Ba", "Ba", "Ba", "F", "F", "F", "F", "In", "In", "In", "In", "In", "In", "In", "In", "In", "In", "In", "In", "In", "In", "In", "In", "In", "In", "In", "In", "In", "In", "In", "In", "In", "In", "In", "In"], "positions_angstrom": [[0.006, 2.515, 5.5], [2.184, 6.288, 5.5], [-4.351, 2.515, 5.5], [-2.173, 6.288, 5.5], [-2.176, 1.257, 6.322], [0.002, 5.03, 6.322], [-6.533, 1.257, 6.322], [-4.355, 5.03, 6.322], [-4.351, 0.0, 7.232], [-2.172, 3.774, 7.232], [-8.708, 0.0, 7.232], [-6.529, 3.774, 7.232], [-2.177, 1.259, 8.972], [0.002, 5.032, 8.972], [-6.534, 1.259, 8.972], [-4.355, 5.032, 8.972], [-4.357, 0.0, 9.886], [-2.178, 3.773, 9.886], [0.0, 0.0, 9.886], [2.178, 3.773, 9.886], [0.001, 2.525, 10.839], [2.177, 6.285, 10.844], [-4.353, 2.519, 10.865], [-2.167, 6.289, 10.844], [0.009, 7.607, 12.608], [-2.22, 3.758, 12.605], [-4.351, 7.557, 12.59], [-6.491, 3.747, 12.604], [-0.013, 2.544, 13.444], [2.175, 6.27, 13.45], [-4.352, 2.528, 13.508], [-2.151, 6.298, 13.451], [-2.139, 1.217, 14.468], [0.004, 5.037, 14.141], [-6.586, 1.269, 14.47], [-4.326, 5.089, 14.447], [2.64, 8.338, 16.844], [2.968, 11.453, 17.296], [0.03, 10.116, 17.502], [-2.808, 8.734, 16.843], [-0.289, 6.896, 17.321], [0.247, 13.266, 16.849], [6.103, 11.992, 17.288], [1.36, 6.555, 19.947], [1.959, 9.741, 19.98], [-1.253, 8.704, 20.0], [-4.29, 7.632, 19.811], [2.519, 13.067, 19.956], [-0.556, 12.009, 19.973], [4.998, 10.82, 19.955], [3.051, 6.248, 22.61], [3.674, 9.482, 22.61], [0.562, 8.404, 22.61], [-2.55, 7.326, 22.61], [4.296, 12.716, 22.61], [1.184, 11.638, 22.61], [-1.928, 10.56, 22.61], [2.248, 8.08, 25.309], [2.87, 11.314, 25.309], [-0.242, 10.236, 25.309], [-3.354, 9.158, 25.309], [-0.864, 7.002, 25.309], [0.38, 13.47, 25.309], [5.982, 12.392, 25.309]]}, "structure_relaxed_by_DFT": {"cell_angstrom": [[4.357, 7.546, 0.0], [-8.714, 0.0, 0.0], [0.0, 0.0, 30.809]], "elements": ["F", "F", "F", "F", "Ba", "Ba", "Ba", "Ba", "F", "F", "F", "F", "F", "F", "F", "F", "Ba", "Ba", "Ba", "Ba", "F", "F", "F", "F", "F", "F", "F", "F", "Ba", "Ba", "Ba", "Ba", "F", "F", "F", "F", "In", "In", "In", "In", "In", "In", "In", "In", "In", "In", "In", "In", "In", "In", "In", "In", "In", "In", "In", "In", "In", "In", "In", "In", "In", "In", "In", "In"], "positions_angstrom": [[0.006, 2.515, 5.5], [2.184, 6.288, 5.5], [-4.351, 2.515, 5.5], [-2.173, 6.288, 5.5], [-2.176, 1.257, 6.322], [0.002, 5.03, 6.322], [-6.533, 1.257, 6.322], [-4.355, 5.03, 6.322], [-4.351, 0.0, 7.232], [-2.172, 3.774, 7.232], [-8.708, 0.0, 7.232], [-6.529, 3.774, 7.232], [-2.177, 1.259, 8.972], [0.002, 5.032, 8.972], [-6.534, 1.259, 8.972], [-4.355, 5.032, 8.972], [-4.357, 0.0, 9.886], [-2.178, 3.773, 9.886], [0.0, 0.0, 9.886], [2.178, 3.773, 9.886], [-0.003, 2.521, 10.801], [2.175, 6.286, 10.804], [-4.358, 2.517, 10.811], [-2.174, 6.289, 10.804], [0.0, 7.593, 12.557], [-2.218, 3.758, 12.556], [-4.36, 7.556, 12.543], [-6.508, 3.75, 12.555], [-0.017, 2.537, 13.445], [2.171, 6.274, 13.45], [-4.363, 2.522, 13.5], [-2.165, 6.297, 13.452], [-2.167, 1.234, 14.328], [-0.002, 5.037, 14.089], [-6.58, 1.267, 14.337], [-4.344, 5.064, 14.304], [2.579, 8.293, 16.861], [2.97, 11.423, 17.249], [-0.013, 10.124, 17.414], [-2.885, 8.791, 16.869], [-0.364, 6.905, 17.238], [0.286, 13.269, 16.902], [6.086, 12.056, 17.25], [1.28, 6.514, 19.854], [1.904, 9.686, 19.852], [-1.306, 8.644, 19.863], [-4.37, 7.583, 19.706], [2.434, 13.014, 19.838], [-0.626, 11.961, 19.872], [4.956, 10.753, 19.834], [3.104, 6.262, 22.443], [3.726, 9.496, 22.443], [0.614, 8.418, 22.443], [-2.498, 7.34, 22.443], [4.349, 12.73, 22.443], [1.237, 11.652, 22.443], [-1.875, 10.574, 22.443], [2.3, 8.093, 25.143], [2.923, 11.328, 25.143], [-0.189, 10.25, 25.143], [-3.301, 9.171, 25.143], [-0.812, 7.015, 25.143], [0.433, 13.484, 25.143], [6.035, 12.406, 25.143]]}, "run_times": ["search of a film's placings with PET-MAD (64 atoms): 36 s on 16 vCPUs (AMD EPYC).", "r²SCAN+rVV10 relaxation of a slab, 5 runs (28 to 64 atoms): 38 to 249 s each on 16 vCPUs (AMD EPYC, Intel Xeon).", "r²SCAN+rVV10 levels of a slab (64 atoms): 50 s on 16 vCPUs (AMD EPYC)."]}